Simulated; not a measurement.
{"series": "On fluorinated monoclinic ZrO₂(-111), with 18.0 F per nm², AlCl(CH₃)₂ hands one Cl after another to one Zr atom", "what_changes": "the number that the atom has already", "about": "These values are gathered from the members' own records, and the series may have further members that aren't given here. A pair of members is compared in the methods that have both. The methods disagree on it if two put it in opposite orders, each by more than any stated margin, and it's otherwise too close to tell if one is within that margin. Signs are counted likewise. A percentage is null where the mean size is within the margin. Agreement between methods doesn't show that they're right.", "quantities": [{"quantity": "the barrier from the lowest earlier minimum on the surface to the saddle, in eV", "methods_and_checks": ["A model of a step in thermal atomic layer etching. Materials and reagents are varied systematically, so this pair needn't be a known or workable etch. A star marks what is bound to the surface. Each gas is the one written molecule, though some would condense or form dimers, as those of Al and Ga do strongly. Plane-wave PAW DFT on slabs in the DFT code, with no zero-point terms. A learned potential proposed the structures, r²SCAN+rVV10 converged them, and any other method is a single point on those. This sort missed our check against the temperatures at which chlorosilanes begin to exchange Cl for F on fluoride powders, which tests only an order. Over 14 cases, the path's highest point over the free reagent in r²SCAN+rVV10 put 16 of 22 like pairs (73%) in the measured order, where the mark was 75% and chance gives 50%. No other reagent or sort of surface was tested. Si(CH₃)₄, which doesn't react, lay above SiCl₄ on 5 of the 5 fluorides that have both values, where the mark was 5 of 6. No single step's measured barrier was found. RPBE has no dispersion term, so can put a state that dispersion binds, as it does a large adsorbed molecule, far too high. The methods' agreement is therefore also counted without it. A search with twice the effort and another seed led DFT to a highest saddle or a product over 0.1 eV lower in 8 of 28 repeated cases (by up to 1.19 eV), and to another sort of outcome in 3. On bare oxides alone, it found a lower one in 4 of 7. "], "members": [{"member": "0", "note": "F* + AlCl(CH₃)₂ → Cl* + AlF(CH₃)₂. Al goes to a terminal F of the same Zr atom. The Al–F bond is already made at the path's start, and its forming may have a barrier. In r²SCAN+rVV10 this path's own products lie 1.7 eV above the saddle. It's on the prepared surface, which can rebuild to a lower form. Its own record lists a doubt. It counts from the gas bound at another site.", "r²SCAN+rVV10": 0.79, "HSE06-D3(BJ)": 0.87, "rev-vdW-DF2": 0.72, "RPBE": 0.73, "ωB97M-V": 0.75}, {"member": "1", "note": "F* + AlCl(CH₃)₂ → Cl* + AlF(CH₃)₂. Al goes to a bridging F that isn't bonded to that Zr atom. In r²SCAN+rVV10 this path's own products lie 0.8 eV above the saddle. In r²SCAN+rVV10 another proposed path, which wasn't followed, has a saddle 0.6 eV lower. Once the gas had left, the ligand moved to another atom. Its own record lists a doubt.", "r²SCAN+rVV10": 0.76, "HSE06-D3(BJ)": 0.94, "rev-vdW-DF2": 0.81, "RPBE": 0.97, "ωB97M-V": 0.76}, {"member": "2", "note": "F* + AlCl(CH₃)₂ → Cl* + AlF(CH₃)₂. Al goes to a bridging F that isn't bonded to that Zr atom. In r²SCAN+rVV10 this path's own products lie 0.8 eV above the saddle. Once the gas had left, the ligand moved to another atom. The forms with several ligands are from one search alone. Its starting surface may be metastable. Its own record lists a doubt.", "r²SCAN+rVV10": 0.79, "HSE06-D3(BJ)": 0.85, "rev-vdW-DF2": 0.76, "RPBE": 0.93, "ωB97M-V": 0.78}], "agreement": {"margin": 0.03, "all methods but RPBE": {"on_each_member's_sign": {"agree": 3, "disagree": 0}, "on_each_pair's_order": {"agree": 0, "disagree": 0, "too_close_to_tell": 3}}, "all methods": {"on_each_member's_sign": {"agree": 3, "disagree": 0}, "on_each_pair's_order": {"agree": 0, "disagree": 0, "too_close_to_tell": 3}}, "HSE06-D3(BJ) against r²SCAN+rVV10": {"on_each_member's_sign": {"agree": 3, "disagree": 0}, "on_each_pair's_order": {"agree": 0, "disagree": 0, "too_close_to_tell": 3}, "mean_difference": 0.107, "mean_absolute_difference_as_percent_of_the_mean_size": 13.7, "mean_absolute_difference_in_changes_between_members_as_percent_of_their_mean_size": null}, "rev-vdW-DF2 against r²SCAN+rVV10": {"on_each_member's_sign": {"agree": 3, "disagree": 0}, "on_each_pair's_order": {"agree": 0, "disagree": 0, "too_close_to_tell": 3}, "mean_difference": -0.0167, "mean_absolute_difference_as_percent_of_the_mean_size": 6.4, "mean_absolute_difference_in_changes_between_members_as_percent_of_their_mean_size": null}, "ωB97M-V against r²SCAN+rVV10": {"on_each_member's_sign": {"agree": 3, "disagree": 0}, "on_each_pair's_order": {"agree": 0, "disagree": 0, "too_close_to_tell": 3}, "mean_difference": -0.0167, "mean_absolute_difference_as_percent_of_the_mean_size": 2.1, "mean_absolute_difference_in_changes_between_members_as_percent_of_their_mean_size": null}, "RPBE against r²SCAN+rVV10": {"on_each_member's_sign": {"agree": 3, "disagree": 0}, "on_each_pair's_order": {"agree": 0, "disagree": 0, "too_close_to_tell": 3}, "mean_difference": 0.0967, "mean_absolute_difference_as_percent_of_the_mean_size": 17.5, "mean_absolute_difference_in_changes_between_members_as_percent_of_their_mean_size": null}}}, {"quantity": "the largest rise on the whole way from the reactants to the products, any desorption included, in eV", "methods_and_checks": ["A model of a step in thermal atomic layer etching. Materials and reagents are varied systematically, so this pair needn't be a known or workable etch. A star marks what is bound to the surface. Each gas is the one written molecule, though some would condense or form dimers, as those of Al and Ga do strongly. Plane-wave PAW DFT on slabs in the DFT code, with no zero-point terms. A learned potential proposed the structures, r²SCAN+rVV10 converged them, and any other method is a single point on those. This sort missed our check against the temperatures at which chlorosilanes begin to exchange Cl for F on fluoride powders, which tests only an order. Over 14 cases, the path's highest point over the free reagent in r²SCAN+rVV10 put 16 of 22 like pairs (73%) in the measured order, where the mark was 75% and chance gives 50%. No other reagent or sort of surface was tested. Si(CH₃)₄, which doesn't react, lay above SiCl₄ on 5 of the 5 fluorides that have both values, where the mark was 5 of 6. No single step's measured barrier was found. RPBE has no dispersion term, so can put a state that dispersion binds, as it does a large adsorbed molecule, far too high. The methods' agreement is therefore also counted without it. A search with twice the effort and another seed led DFT to a highest saddle or a product over 0.1 eV lower in 8 of 28 repeated cases (by up to 1.19 eV), and to another sort of outcome in 3. On bare oxides alone, it found a lower one in 4 of 7. "], "members": [{"member": "0", "note": "F* + AlCl(CH₃)₂ → Cl* + AlF(CH₃)₂. Al goes to a terminal F of the same Zr atom. The Al–F bond is already made at the path's start, and its forming may have a barrier. In r²SCAN+rVV10 this path's own products lie 1.7 eV above the saddle. It's on the prepared surface, which can rebuild to a lower form. Its path ends far above the lowest product."}, {"member": "1", "note": "F* + AlCl(CH₃)₂ → Cl* + AlF(CH₃)₂. Al goes to a bridging F that isn't bonded to that Zr atom. In r²SCAN+rVV10 this path's own products lie 0.8 eV above the saddle. In r²SCAN+rVV10 another proposed path, which wasn't followed, has a saddle 0.6 eV lower. Once the gas had left, the ligand moved to another atom. In r²SCAN+rVV10 it is the leaving molecule's desorption (with any later settling of the surface), after the exchange, from the most strongly bound state that a separate search found, into which no path was calculated. Along the path alone it's 1.54 eV. Its own record lists a doubt.", "r²SCAN+rVV10": 1.96, "HSE06-D3(BJ)": 2.01, "rev-vdW-DF2": 1.62, "RPBE": 0.97, "ωB97M-V": 1.99}, {"member": "2", "note": "F* + AlCl(CH₃)₂ → Cl* + AlF(CH₃)₂. Al goes to a bridging F that isn't bonded to that Zr atom. In r²SCAN+rVV10 this path's own products lie 0.8 eV above the saddle. Once the gas had left, the ligand moved to another atom. It runs up to this path's own products, which may lie far above their lowest form. The forms with several ligands are from one search alone. Its starting surface may be metastable. In r²SCAN+rVV10 it is the leaving molecule's desorption (with any later settling of the surface), after the exchange, from the most strongly bound state that a separate search found, into which no path was calculated. Along the path alone it's 1.61 eV. Its own record lists a doubt.", "r²SCAN+rVV10": 1.98, "HSE06-D3(BJ)": 1.9, "rev-vdW-DF2": 1.56, "RPBE": 0.93, "ωB97M-V": 2.05}], "agreement": {"margin": 0.03, "all methods but RPBE": {"on_each_member's_sign": {"agree": 2, "disagree": 0}, "on_each_pair's_order": {"agree": 0, "disagree": 1}}, "all methods": {"on_each_member's_sign": {"agree": 2, "disagree": 0}, "on_each_pair's_order": {"agree": 0, "disagree": 1}}, "HSE06-D3(BJ) against r²SCAN+rVV10": {"on_each_member's_sign": {"agree": 2, "disagree": 0}, "on_each_pair's_order": {"agree": 0, "disagree": 0, "too_close_to_tell": 1}, "mean_difference": -0.015, "mean_absolute_difference_as_percent_of_the_mean_size": 3.3, "mean_absolute_difference_in_changes_between_members_as_percent_of_their_mean_size": null}, "rev-vdW-DF2 against r²SCAN+rVV10": {"on_each_member's_sign": {"agree": 2, "disagree": 0}, "on_each_pair's_order": {"agree": 0, "disagree": 0, "too_close_to_tell": 1}, "mean_difference": -0.38, "mean_absolute_difference_as_percent_of_the_mean_size": 19.3, "mean_absolute_difference_in_changes_between_members_as_percent_of_their_mean_size": null}, "ωB97M-V against r²SCAN+rVV10": {"on_each_member's_sign": {"agree": 2, "disagree": 0}, "on_each_pair's_order": {"agree": 0, "disagree": 0, "too_close_to_tell": 1}, "mean_difference": 0.05, "mean_absolute_difference_as_percent_of_the_mean_size": 2.5, "mean_absolute_difference_in_changes_between_members_as_percent_of_their_mean_size": null}, "RPBE against r²SCAN+rVV10": {"on_each_member's_sign": {"agree": 2, "disagree": 0}, "on_each_pair's_order": {"agree": 0, "disagree": 0, "too_close_to_tell": 1}, "mean_difference": -1.02, "mean_absolute_difference_as_percent_of_the_mean_size": 51.8, "mean_absolute_difference_in_changes_between_members_as_percent_of_their_mean_size": null}}}, {"quantity": "the saddle's energy from the gas, in eV", "methods_and_checks": ["A model of a step in thermal atomic layer etching. Materials and reagents are varied systematically, so this pair needn't be a known or workable etch. A star marks what is bound to the surface. Each gas is the one written molecule, though some would condense or form dimers, as those of Al and Ga do strongly. Plane-wave PAW DFT on slabs in the DFT code, with no zero-point terms. A learned potential proposed the structures, r²SCAN+rVV10 converged them, and any other method is a single point on those. This sort missed our check against the temperatures at which chlorosilanes begin to exchange Cl for F on fluoride powders, which tests only an order. Over 14 cases, the path's highest point over the free reagent in r²SCAN+rVV10 put 16 of 22 like pairs (73%) in the measured order, where the mark was 75% and chance gives 50%. No other reagent or sort of surface was tested. Si(CH₃)₄, which doesn't react, lay above SiCl₄ on 5 of the 5 fluorides that have both values, where the mark was 5 of 6. No single step's measured barrier was found. RPBE has no dispersion term, so can put a state that dispersion binds, as it does a large adsorbed molecule, far too high. The methods' agreement is therefore also counted without it. A search with twice the effort and another seed led DFT to a highest saddle or a product over 0.1 eV lower in 8 of 28 repeated cases (by up to 1.19 eV), and to another sort of outcome in 3. On bare oxides alone, it found a lower one in 4 of 7. "], "members": [{"member": "0", "note": "F* + AlCl(CH₃)₂ → Cl* + AlF(CH₃)₂. Al goes to a terminal F of the same Zr atom. The Al–F bond is already made at the path's start, and its forming may have a barrier. In r²SCAN+rVV10 this path's own products lie 1.7 eV above the saddle. It's on the prepared surface, which can rebuild to a lower form. Its own record lists a doubt.", "r²SCAN+rVV10": -0.67, "HSE06-D3(BJ)": -0.74, "rev-vdW-DF2": -0.48, "RPBE": 0.69, "ωB97M-V": -0.74}, {"member": "1", "note": "F* + AlCl(CH₃)₂ → Cl* + AlF(CH₃)₂. Al goes to a bridging F that isn't bonded to that Zr atom. In r²SCAN+rVV10 this path's own products lie 0.8 eV above the saddle. In r²SCAN+rVV10 another proposed path, which wasn't followed, has a saddle 0.6 eV lower. Once the gas had left, the ligand moved to another atom. Its own record lists a doubt.", "r²SCAN+rVV10": -0.69, "HSE06-D3(BJ)": -0.71, "rev-vdW-DF2": -0.41, "RPBE": 0.93, "ωB97M-V": -0.73}, {"member": "2", "note": "F* + AlCl(CH₃)₂ → Cl* + AlF(CH₃)₂. Al goes to a bridging F that isn't bonded to that Zr atom. In r²SCAN+rVV10 this path's own products lie 0.8 eV above the saddle. Once the gas had left, the ligand moved to another atom. The forms with several ligands are from one search alone. Its starting surface may be metastable. Its own record lists a doubt.", "r²SCAN+rVV10": -0.67, "HSE06-D3(BJ)": -0.68, "rev-vdW-DF2": -0.41, "RPBE": 0.93, "ωB97M-V": -0.72}], "agreement": {"margin": 0.03, "all methods but RPBE": {"on_each_member's_sign": {"agree": 3, "disagree": 0}, "on_each_pair's_order": {"agree": 0, "disagree": 0, "too_close_to_tell": 3}}, "all methods": {"on_each_member's_sign": {"agree": 0, "disagree": 3}, "on_each_pair's_order": {"agree": 0, "disagree": 0, "too_close_to_tell": 3}}, "HSE06-D3(BJ) against r²SCAN+rVV10": {"on_each_member's_sign": {"agree": 3, "disagree": 0}, "on_each_pair's_order": {"agree": 0, "disagree": 0, "too_close_to_tell": 3}, "mean_difference": -0.0333, "mean_absolute_difference_as_percent_of_the_mean_size": 4.9, "mean_absolute_difference_in_changes_between_members_as_percent_of_their_mean_size": null}, "rev-vdW-DF2 against r²SCAN+rVV10": {"on_each_member's_sign": {"agree": 3, "disagree": 0}, "on_each_pair's_order": {"agree": 0, "disagree": 0, "too_close_to_tell": 3}, "mean_difference": 0.243, "mean_absolute_difference_as_percent_of_the_mean_size": 36.0, "mean_absolute_difference_in_changes_between_members_as_percent_of_their_mean_size": null}, "ωB97M-V against r²SCAN+rVV10": {"on_each_member's_sign": {"agree": 3, "disagree": 0}, "on_each_pair's_order": {"agree": 0, "disagree": 0, "too_close_to_tell": 3}, "mean_difference": -0.0533, "mean_absolute_difference_as_percent_of_the_mean_size": 7.9, "mean_absolute_difference_in_changes_between_members_as_percent_of_their_mean_size": null}, "RPBE against r²SCAN+rVV10": {"on_each_member's_sign": {"agree": 0, "disagree": 3}, "on_each_pair's_order": {"agree": 0, "disagree": 0, "too_close_to_tell": 3}, "mean_difference": 1.53, "mean_absolute_difference_as_percent_of_the_mean_size": 225.6, "mean_absolute_difference_in_changes_between_members_as_percent_of_their_mean_size": null}}}, {"quantity": "the adsorption energy, in eV", "methods_and_checks": ["A model of a step in thermal atomic layer etching. Materials and reagents are varied systematically, so this pair needn't be a known or workable etch. A star marks what is bound to the surface. Each gas is the one written molecule, though some would condense or form dimers, as those of Al and Ga do strongly. Plane-wave PAW DFT on slabs in the DFT code, with no zero-point terms. A learned potential proposed the structures, r²SCAN+rVV10 converged them, and any other method is a single point on those. This sort missed our check against the temperatures at which chlorosilanes begin to exchange Cl for F on fluoride powders, which tests only an order. Over 14 cases, the path's highest point over the free reagent in r²SCAN+rVV10 put 16 of 22 like pairs (73%) in the measured order, where the mark was 75% and chance gives 50%. No other reagent or sort of surface was tested. Si(CH₃)₄, which doesn't react, lay above SiCl₄ on 5 of the 5 fluorides that have both values, where the mark was 5 of 6. No single step's measured barrier was found. RPBE has no dispersion term, so can put a state that dispersion binds, as it does a large adsorbed molecule, far too high. The methods' agreement is therefore also counted without it. A search with twice the effort and another seed led DFT to a highest saddle or a product over 0.1 eV lower in 8 of 28 repeated cases (by up to 1.19 eV), and to another sort of outcome in 3. On bare oxides alone, it found a lower one in 4 of 7. "], "members": [{"member": "0", "note": "F* + AlCl(CH₃)₂ → Cl* + AlF(CH₃)₂. The gas is bound as an adduct, by its Al to the surface's F. It's on the prepared surface, which can rebuild to a lower form. Its own record lists a doubt.", "r²SCAN+rVV10": -1.45, "HSE06-D3(BJ)": -1.6, "rev-vdW-DF2": -1.19, "RPBE": -0.04, "ωB97M-V": -1.49}, {"member": "1", "note": "F* + AlCl(CH₃)₂ → Cl* + AlF(CH₃)₂. The gas is bound as an adduct, by its Al to the surface's F. Once the gas had left, the ligand moved to another atom. Its own record lists a doubt.", "r²SCAN+rVV10": -1.44, "HSE06-D3(BJ)": -1.64, "rev-vdW-DF2": -1.22, "RPBE": -0.04, "ωB97M-V": -1.5}, {"member": "2", "note": "F* + AlCl(CH₃)₂ → Cl* + AlF(CH₃)₂. The gas is bound as an adduct, by its Al to the surface's F. Once the gas had left, the ligand moved to another atom. The forms with several ligands are from one search alone. Its starting surface may be metastable. Its own record lists a doubt.", "r²SCAN+rVV10": -1.46, "HSE06-D3(BJ)": -1.53, "rev-vdW-DF2": -1.17, "RPBE": 0.0, "ωB97M-V": -1.5}], "agreement": {"margin": 0.03, "all methods but RPBE": {"on_each_member's_sign": {"agree": 3, "disagree": 0}, "on_each_pair's_order": {"agree": 0, "disagree": 0, "too_close_to_tell": 3}}, "all methods": {"on_each_member's_sign": {"agree": 2, "disagree": 0, "too_close_to_tell": 1}, "on_each_pair's_order": {"agree": 0, "disagree": 0, "too_close_to_tell": 3}}, "HSE06-D3(BJ) against r²SCAN+rVV10": {"on_each_member's_sign": {"agree": 3, "disagree": 0}, "on_each_pair's_order": {"agree": 0, "disagree": 0, "too_close_to_tell": 3}, "mean_difference": -0.14, "mean_absolute_difference_as_percent_of_the_mean_size": 9.7, "mean_absolute_difference_in_changes_between_members_as_percent_of_their_mean_size": null}, "rev-vdW-DF2 against r²SCAN+rVV10": {"on_each_member's_sign": {"agree": 3, "disagree": 0}, "on_each_pair's_order": {"agree": 0, "disagree": 0, "too_close_to_tell": 3}, "mean_difference": 0.257, "mean_absolute_difference_as_percent_of_the_mean_size": 17.7, "mean_absolute_difference_in_changes_between_members_as_percent_of_their_mean_size": null}, "ωB97M-V against r²SCAN+rVV10": {"on_each_member's_sign": {"agree": 3, "disagree": 0}, "on_each_pair's_order": {"agree": 0, "disagree": 0, "too_close_to_tell": 3}, "mean_difference": -0.0467, "mean_absolute_difference_as_percent_of_the_mean_size": 3.2, "mean_absolute_difference_in_changes_between_members_as_percent_of_their_mean_size": null}, "RPBE against r²SCAN+rVV10": {"on_each_member's_sign": {"agree": 2, "disagree": 0, "too_close_to_tell": 1}, "on_each_pair's_order": {"agree": 0, "disagree": 0, "too_close_to_tell": 3}, "mean_difference": 1.42, "mean_absolute_difference_as_percent_of_the_mean_size": 98.2, "mean_absolute_difference_in_changes_between_members_as_percent_of_their_mean_size": null}}}, {"quantity": "the reaction energy, in eV", "methods_and_checks": ["A model of a step in thermal atomic layer etching. Materials and reagents are varied systematically, so this pair needn't be a known or workable etch. A star marks what is bound to the surface. Each gas is the one written molecule, though some would condense or form dimers, as those of Al and Ga do strongly. Plane-wave PAW DFT on slabs in the DFT code, with no zero-point terms. A learned potential proposed the structures, r²SCAN+rVV10 converged them, and any other method is a single point on those. This sort missed our check against the temperatures at which chlorosilanes begin to exchange Cl for F on fluoride powders, which tests only an order. Over 14 cases, the path's highest point over the free reagent in r²SCAN+rVV10 put 16 of 22 like pairs (73%) in the measured order, where the mark was 75% and chance gives 50%. No other reagent or sort of surface was tested. Si(CH₃)₄, which doesn't react, lay above SiCl₄ on 5 of the 5 fluorides that have both values, where the mark was 5 of 6. No single step's measured barrier was found. RPBE has no dispersion term, so can put a state that dispersion binds, as it does a large adsorbed molecule, far too high. The methods' agreement is therefore also counted without it. A search with twice the effort and another seed led DFT to a highest saddle or a product over 0.1 eV lower in 8 of 28 repeated cases (by up to 1.19 eV), and to another sort of outcome in 3. On bare oxides alone, it found a lower one in 4 of 7. "], "members": [{"member": "0", "note": "F* + AlCl(CH₃)₂ → Cl* + AlF(CH₃)₂. It's on the prepared surface, which can rebuild to a lower form. The surface after is in the lowest form that was found with the ligand on that atom, and not the path's own. Its own record lists a doubt.", "r²SCAN+rVV10": 0.19, "rev-vdW-DF2": 0.16, "RPBE": 0.34, "HSE06-D3(BJ)": 0.13, "ωB97M-V": 0.18}, {"member": "1", "note": "F* + AlCl(CH₃)₂ → Cl* + AlF(CH₃)₂. Once the gas had left, the ligand moved to another atom. A first search with the ligand held on the reacting atom put it 0.3 eV higher in r²SCAN+rVV10. Its own record lists a doubt.", "r²SCAN+rVV10": 0.1, "HSE06-D3(BJ)": -0.03, "rev-vdW-DF2": 0.05, "RPBE": 0.2, "ωB97M-V": 0.09}, {"member": "2", "note": "F* + AlCl(CH₃)₂ → Cl* + AlF(CH₃)₂. Once the gas had left, the ligand moved to another atom. The forms with several ligands are from one search alone. Its starting surface may be metastable. It's to the product of this one path. Its own record lists a doubt.", "r²SCAN+rVV10": 0.15, "HSE06-D3(BJ)": 0.02, "rev-vdW-DF2": 0.1, "RPBE": 0.26, "ωB97M-V": 0.13}], "agreement": {"margin": 0.03, "all methods but RPBE": {"on_each_member's_sign": {"agree": 1, "disagree": 0, "too_close_to_tell": 2}, "on_each_pair's_order": {"agree": 3, "disagree": 0}}, "all methods": {"on_each_member's_sign": {"agree": 1, "disagree": 0, "too_close_to_tell": 2}, "on_each_pair's_order": {"agree": 3, "disagree": 0}}, "rev-vdW-DF2 against r²SCAN+rVV10": {"on_each_member's_sign": {"agree": 3, "disagree": 0}, "on_each_pair's_order": {"agree": 3, "disagree": 0}, "mean_difference": -0.0433, "mean_absolute_difference_as_percent_of_the_mean_size": 29.5, "mean_absolute_difference_in_changes_between_members_as_percent_of_their_mean_size": 22.2}, "HSE06-D3(BJ) against r²SCAN+rVV10": {"on_each_member's_sign": {"agree": 1, "disagree": 0, "too_close_to_tell": 2}, "on_each_pair's_order": {"agree": 3, "disagree": 0}, "mean_difference": -0.107, "mean_absolute_difference_as_percent_of_the_mean_size": 72.7, "mean_absolute_difference_in_changes_between_members_as_percent_of_their_mean_size": 77.8}, "ωB97M-V against r²SCAN+rVV10": {"on_each_member's_sign": {"agree": 3, "disagree": 0}, "on_each_pair's_order": {"agree": 3, "disagree": 0}, "mean_difference": -0.0133, "mean_absolute_difference_as_percent_of_the_mean_size": 9.1, "mean_absolute_difference_in_changes_between_members_as_percent_of_their_mean_size": 11.1}, "RPBE against r²SCAN+rVV10": {"on_each_member's_sign": {"agree": 3, "disagree": 0}, "on_each_pair's_order": {"agree": 3, "disagree": 0}, "mean_difference": 0.12, "mean_absolute_difference_as_percent_of_the_mean_size": 81.8, "mean_absolute_difference_in_changes_between_members_as_percent_of_their_mean_size": 55.6}}}]}